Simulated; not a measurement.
{"formula": "Tl2NbBr6", "space_group": "P2_1/c", "property": "magnetic ground state among collinear orders", "method": {"name": "r²SCAN+rVV10", "program": "dft", "known_error": "On insulators without a U in our tests, it told rightly whether a magnet has a net moment or is an antiferromagnet in 124 of 135, missed measured ordered moments by 0.4 μB on average, and gave an order to 9 of 22 that really have none. Its competing phases and elements may have used any of our builds. Put on one zero, their energies agreed within 0.13 meV per atom in nine of ten, but about one magnetic run in fifty ended in another state."}, "notes": ["The moments are spins alone, and a site's is that within a sphere whose radius is about 0.4 of its atom's shortest bond. That holds only a third to three quarters of a 4d or 5d ion's spin.", "The values with spin–orbit coupling rest on a further run, with no atom moved and the spins started along c. All the others leave it out.", "Without a U, the gap in r²SCAN+rVV10 of a compound with moments on an open d shell can be several times too narrow."], "caution": "Some of these results are doubtful; see the notes after them.", "values": {"magnetic_order": "ferromagnetic", "kind_of_order_is_decided_in_this_method": true, "net_moment_μB_per_formula_unit": 1.0, "magnetisation_T": 0.042, "site_moments_μB": {"Nb": 0.68}, "with_spin_orbit": {"sizes_of_spin_moments_μB": {"Nb": 0.68}, "net_spin_moment_μB_per_formula_unit": 1.0}, "without_it_on_the_same_k_points": {"sizes_of_spin_moments_μB": {"Nb": 0.68}, "net_spin_moment_μB_per_formula_unit": 1.0}, "list_of_orders": [{"order": "parallel spins", "energy_meV_per_magnetic_atom": 0}, {"order": "spins opposed in all of the Nb–Nb pairs at 7.15 Å, none at 7.18 Å and none at 7.35 Å", "energy_meV_per_magnetic_atom": 1.7}, {"order": "spins opposed in all of the Nb–Nb pairs at 7.15 Å, none at 7.18 Å and half at 7.35 Å", "energy_meV_per_magnetic_atom": 3.0}, {"order": "spins opposed in all of the Nb–Nb pairs at 7.15 Å, all at 7.18 Å and half at 7.35 Å", "energy_meV_per_magnetic_atom": 3.1}]}, "structure": {"cell": {"a": 7.153, "b": 7.178, "c": 12.821, "beta": 122.63}, "sites": [["Tl", "4e", 0.2724, 0.0453, 0.7569], ["Nb", "2a", 0, 0, 0], ["Br", "4e", 0.1943, -0.0054, 0.2397], ["Br", "4e", 0.2142, 0.7085, 0.0142], ["Br", "4e", 0.3169, 0.2041, 0.0212]], "relaxed_in": "r²SCAN+rVV10", "starting_structure": "a calculated one from the Alexandria database"}, "ground_state": {"method": "r²SCAN+rVV10", "program": "dft", "energy_above_hull_meV_per_atom": 0}, "notes_on_the_results": {"notes": ["By their coarse meshes of k-points, the list's energies can be several meV off.", "This is the lowest state found from 14 collinear starts. The list's distances and energies, per Nb, are from rougher runs with fewer k-points, on the structure relaxed from parallel spins. With the full k-points, and relaxed only where that promised a gain, the best other state lies 1.6 meV per Nb higher. The list leaves out further states, from +3.9 up."]}}